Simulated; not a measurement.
{"formula": "CrMoTe4", "space_group": "P1", "property": "one free layer's structure and bands, and the energy to peel it off the crystal", "method": {"name": "r²SCAN+rVV10", "program": "dft", "known_error": "Layers with moments or a Hubbard U are all but untested against measurement, and in our tests of r²SCAN+rVV10 on others its exfoliation energies lay within the wide scatter of measurements for three crystals and 35% under the one measurement for a fourth, and of gapless layers only graphene has been compared, whose work function it put 0.3 eV too low."}, "notes": ["Energies are for each Å² that the layer has in the crystal.", "The layer's values leave out spin–orbit coupling.", "The free layer keeps the order of spins that it has within the crystal, and no other was tried.", "r²SCAN can give a metal moments that the real one lacks, so the layer's may be false, and so may the bands that it has with them.", "The shortest contact between the crystal's layers is Te–Te.", "The layer was relaxed with about 14 Å of vacuum between its images, keeping its symmetry, and wasn't tested for distortions or unstable vibrations. Its cell is converged to about 0.3% by its stress, with any steps made between relaxations in fixed cells.", "The space group and the ground state are the bulk crystal's, as are the sizes of the errors in the later notes, though their warnings about the method hold for the layer too.", "The remaining notes are on the crystal's structure and ground state.", "r²SCAN+rVV10 can give a metal moments that are too large, or that the real one lacks, and can choose the wrong order."], "caution": "The crystal's structure or ground state is in some doubt; see the notes after the results.", "values": {"exfoliation_energy_meV_per_Å2": 22.2, "exfoliation_energy_meV_per_atom": 89, "layer_band_gap_eV": 0.0, "layer_states_at_fermi_level_per_eV_per_atom": 0.22, "layer_work_function_eV": 5.1, "layer_magnetic_order": "ferrimagnetic", "layer_net_moment_μB_per_formula_unit": 0.05, "layer_thickness_between_outermost_nuclei_Å": 3.89, "layer_strain_when_freed_percent": {"least": -3.0, "greatest": -1.7}, "layer_spacing_in_the_crystal_Å": 6.53, "shortest_contact_between_layers_Å": 3.63}, "structure": {"free_layer": {"layer_group_in_its_standard_setting": "p1", "cell": {"a": 9.558, "b": 9.623, "gamma": 95.25}, "columns": ["element", "x", "y", "height_Å", "moment_within_its_sphere_μB"], "atoms": [["Cr", 0.5195, 0.5256, -0.026, -2.89], ["Cr", 0.2747, 0.7653, 0.036, 2.85], ["Cr", 0.7735, 0.2662, 0.047, -2.85], ["Cr", 0.0117, 0.0233, 0.081, 2.91], ["Mo", 0.1865, 0.4207, -0.067, -0.78], ["Mo", 0.417, 0.1798, -0.035, 1.25], ["Mo", 0.9488, 0.6523, -0.01, -1.04], ["Mo", 0.6567, 0.9527, 0.028, 0.67], ["Te", 0.3731, 0.3724, -1.944, 0.05], ["Te", 0.1296, 0.6191, -1.931, 0.01], ["Te", 0.6181, 0.1281, -1.904, -0.02], ["Te", 0.8587, 0.8603, -1.656, -0.06], ["Te", 0.4933, 0.7517, -1.617, 0.0], ["Te", 0.9937, 0.2411, -1.583, 0.01], ["Te", 0.7478, 0.4882, -1.562, 0.09], ["Te", 0.2339, 0.9903, -1.526, -0.1], ["Te", 0.7003, 0.7014, 1.423, 0.08], ["Te", 0.1923, 0.1938, 1.633, -0.06], ["Te", 0.9481, 0.4327, 1.639, 0.06], ["Te", 0.4325, 0.9463, 1.644, -0.06], ["Te", 0.5746, 0.3317, 1.813, 0.05], ["Te", 0.0745, 0.8189, 1.846, -0.03], ["Te", 0.3265, 0.5682, 1.87, 0.03], ["Te", 0.8158, 0.0723, 1.944, -0.02]], "relaxed_in": "r²SCAN+rVV10"}, "bulk_crystal": {"cell": {"a": 7.54, "b": 9.137, "c": 9.824, "alpha": 77.99, "beta": 83.17, "gamma": 71.49}, "sites": [["Cr", "1a", 0, 0, 0], ["Cr", "1a", 0.2376, 0.7572, 0.7592], ["Cr", "1a", 0.4896, 0.495, 0.5042], ["Cr", "1a", 0.7379, 0.2539, 0.2549], ["Mo", "1a", 0.1401, 0.8368, 0.4035], ["Mo", "1a", 0.3828, 0.587, 0.1732], ["Mo", "1a", 0.6155, 0.3683, 0.9328], ["Mo", "1a", 0.9162, 0.0606, 0.6452], ["Te", "1a", 0.0597, 0.1587, 0.3928], ["Te", "1a", 0.066, 0.6914, 0.0129], ["Te", "1a", 0.1603, 0.5328, 0.3994], ["Te", "1a", 0.2134, 0.0581, 0.7641], ["Te", "1a", 0.3101, 0.4509, 0.7595], ["Te", "1a", 0.3139, 0.9095, 0.1498], ["Te", "1a", 0.4063, 0.289, 0.1514], ["Te", "1a", 0.4641, 0.79, 0.5275], ["Te", "1a", 0.5506, 0.6773, 0.9055], ["Te", "1a", 0.5753, 0.1818, 0.5075], ["Te", "1a", 0.6759, 0.0649, 0.88], ["Te", "1a", 0.7087, 0.5525, 0.2739], ["Te", "1a", 0.7909, 0.3874, 0.6619], ["Te", "1a", 0.8161, 0.9441, 0.2495], ["Te", "1a", 0.9175, 0.7748, 0.6434], ["Te", "1a", 0.9588, 0.3025, 0.0224]], "relaxed_in": "r²SCAN+rVV10", "starting_structure": "a calculated one from the Alexandria database"}}, "ground_state": {"method": "r²SCAN+rVV10", "program": "dft", "energy_above_hull_meV_per_atom": 103, "magnetic_order": "ferrimagnetic"}, "notes_on_the_results": {"notes": ["The remaining notes are on the crystal's structure and ground state.", "The crystal's relaxation began in space group Cm with 6 atoms in the primitive cell, and didn't keep that symmetry.", "Another structure of this formula, one built by analogy in space group P-6m2, lies 26 meV per atom below the crystal."]}, "run_times": {"this_property": ["r²SCAN+rVV10 single point, 11 runs (24 atoms, spin-polarised): from 1.8 min (36 k-points, cell with vacuum) to 8.2 min (360 k-points) on 16 vCPUs, summing to 60 min.", "r²SCAN+rVV10 relaxation in a fixed cell, 6 runs (24 atoms, 36 k-points, spin-polarised, cell with vacuum): from 3.4 min (6 steps) to 4.5 min (8 steps) on 16 vCPUs (AMD EPYC), summing to 23 min.", "r²SCAN+rVV10 single point with band energies, 3 runs (24 atoms, 36 k-points, spin-polarised, cell with vacuum): from 2.8 min (bands at 15 k-points) to 10 min (bands at 130 k-points) on 16 vCPUs (AMD EPYC), summing to 20 min.", "Together these used 28 vCPU-hours."]}}